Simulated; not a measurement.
{"material": "amorphous Ga₇₅Ge₂₅ oxide", "nominal_atomic_percent": {"Ga": 28.57, "Ge": 9.52, "O": 61.9}, "how_its_cells_were_made": "The learned potential PET-MAD-S 1.6 cooled 6 melts of about 98 atoms (starting temperature 3200 to 3800 K) at 71 to 83 K/ps, with its pressure corrected to DFT's, to 45% of their starting temperature, and then to 300 K in a few ps. VASP, in r²SCAN+rVV10 without spin, then relaxed each glass's atoms and volume at 0 K. Springs kept the hot anions from pairing. So fast a quench leaves more disorder than a real glass has, and the composition may really crystallise or unmix.", "cells": 6, "density": {"method": "The volume that VASP's r²SCAN+rVV10 gave after the learned potential's quench.", "known_error": "It was 4% from the measured density (root mean square) in 45 oxide glasses and dense films.", "g_per_cm3": 4.98}, "thermal_conductivity": {"method": "Calculated by the harmonic theory of Allen and Feldman, in r²SCAN+rVV10 without spin, by our plane-wave PAW DFT code. That relaxed each cell's atoms again at its volume, to 0.003 eV/Å, and found its force constants by perturbation theory, at 500 eV and Γ. They were interpolated to 4×4×4 wavevectors, with the long-ranged forces of the Born charges. A mode's diffusivity sums its couplings to the others by the heat flux, and we gave that sum's delta function a Gaussian's standard deviation of 1.1 to 1.2 meV, which is four spacings of the lower half of the modes. The modes have Bose–Einstein statistics, and the structure is frozen at every temperature. Anharmonicity, the long free paths of sound waves, any electrons' heat and a film's interfaces are left out.", "known_error": "It usually reads low, and it failed its check on films. For about 55 bulk oxide glasses at room temperature, it gave a median 0.8 of the measured value, and 0.65 to 1.1 for eight in ten. About a quarter of those were measured as diffusivities, which we multiplied by our own heat capacities. For 19 oxide and nitride films the median was 0.8 too, but that range was 0.5 to 1.6, and it predicted the changes between one laboratory's films no better than assuming none. In–Zn and In–Ga–Zn oxides read 0.45 to 0.75, and no oxide of Hf or Zr could be checked. Other temperatures are nearly unchecked, and the cold values can be much lower still, as Si₃N₄'s was at 100 K.", "numerical_tests": "In tests on three to fourteen oxide cells each, other k-points, a higher cutoff or HSE06 moved the value at 300 K by under 2%. Twice the atoms moved Al₂O₃'s by 2%, and SiO₂'s by −1 ± 8%. VASP's force constants, with our own sum, agreed within 3% in two cells.", "at_300_k_w_per_m_k": 0.824, "its_standard_error_over_the_cells": 0.01, "by_cell_at_300_k_w_per_m_k": {"1": 0.845, "2": 0.834, "3": 0.844, "4": 0.831, "5": 0.805, "6": 0.784}, "thermal_diffusivity_at_300_k_mm2_per_s": 0.334, "by_temperature_w_per_m_k": {"100 K": 0.452, "150 K": 0.605, "200 K": 0.706, "250 K": 0.775, "300 K": 0.824, "400 K": 0.885, "500 K": 0.919, "600 K": 0.939}}, "minimum_thermal_conductivity": {"method": "Cahill and Pohl's formula, for comparison, with the speeds of sound from Voigt's averages of VASP's r²SCAN+rVV10 elastic constants. For those a learned potential proposed how the ions follow a strain.", "known_error": "For about 75 oxides and nitrides, the value at 300 K was a median 1.0 times the measured one, and 0.7 to 1.6 for eight in ten. Such cells' Young's moduli average about a fifth under the measured ones, so the speeds are probably a tenth low.", "longitudinal_and_transverse_speeds_km_per_s": [5.36, 2.86], "at_300_k_w_per_m_k": 1.0, "at_high_temperature_w_per_m_k": 1.2}, "thermodynamics": {"method": "Our harmonic sums over the same r²SCAN+rVV10 modes of our DFT code, at constant volume.", "known_error": "They weren't checked against measurements. They leave out anharmonicity, expansion, the glass transition and the configurational entropy.", "heat_capacity_j_per_g_k": {"100 K": 0.203, "150 K": 0.305, "200 K": 0.385, "250 K": 0.447, "300 K": 0.494, "400 K": 0.557, "500 K": 0.594, "600 K": 0.617}, "vibrational_entropy_at_300_k_j_per_k_and_mole_of_atoms": 18.8, "zero_point_energy_mev_per_atom": 73.7}, "vibrations": {"method": "Our sums over the same harmonic r²SCAN+rVV10 modes and Allen–Feldman diffusivities of our DFT code, with the cells pooled. A participation ratio is 1 where all atoms share a mode's energy equally.", "known_error": "They weren't checked against measurements. In four cells of various glasses, VASP's wavenumbers agreed within about 5 cm⁻¹ (root mean square). So small a cell describes the lowest band poorly, and overstates a localised mode's participation ratio.", "columns": ["per cent of the modes", "their mean diffusivity in mm²/s", "per cent of the conductivity at 300 K", "their mean participation ratio at Γ", "per cent of the infrared intensity at Γ, by the Born charges of every cell"], "by_wavenumber_per_cm": {"0 to 100": [7.5, 0.647, 19.7, 0.33, 0.9], "100 to 200": [19.4, 0.429, 32.7, 0.39, 4.2], "200 to 300": [17.4, 0.359, 22.8, 0.44, 10.5], "300 to 400": [13.0, 0.241, 10.3, 0.39, 11.8], "400 to 500": [8.8, 0.171, 4.2, 0.22, 15.0], "500 to 600": [10.4, 0.19, 4.7, 0.22, 22.4], "600 to 700": [8.5, 0.184, 3.0, 0.17, 16.3], "700 to 800": [7.6, 0.151, 1.8, 0.13, 9.3], "800 to 900": [6.1, 0.096, 0.7, 0.09, 7.1], "900 to 1000": [1.3, 0.055, 0.1, 0.03, 2.3], "1000 to 1100": [0.1, 0.025, 0.0, 0.01, 0.3]}}, "dielectric_response": {"method": "Perturbation theory in r²SCAN+rVV10 by our DFT code, on a shifted 2×2×2 mesh, with the ions' part from the harmonic modes at Γ. One soft mode can dominate that part in a cell, so these are medians over every cell.", "known_error": "These weren't themselves checked against measurements. In 356 oxide cells both constants were a median 2% above those of a method in VASP, whose static constant erred by about 25% against measured oxides. That one was 1.6 to 1.8 times too high for five of nine films with much La or Zr, and only 0.4 to 0.6 of the four highest measured constants, those of Nb₂O₅, SrTa₂O₆, LaLuO₃ and a bismuth borate.", "electronic_dielectric_constant": 3.42, "static_dielectric_constant": 10.9, "mean_born_charges_e": {"Ga": 2.99, "Ge": 3.41, "O": -1.91}}, "run_times": ["r²SCAN+rVV10 relaxation, perturbation theory with a field and Allen–Feldman sums in our DFT code, 6 runs (97 to 100 atoms): 487 to 977 s each on 16 vCPUs (AMD EPYC)."]}